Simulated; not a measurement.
{"formula": "Sr3Y3MgTe8", "space_group": "R-3m", "property": "electric field gradients and quadrupole couplings", "method": {"name": "r²SCAN+rVV10", "program": "dft", "known_error": "In our tests on 74 crystals, 83 quadrupole couplings of various elements lay typically 10% from the measured ones, and within 25% four times in five, though small ones can be far off."}, "notes": ["The gradients are for atoms at rest. Vzz is the tensor's principal value of largest size. A coupling is the size of eQVzz/h, for the isotope's tabulated quadrupole moment Q (Stone, IAEA, INDC(NDS)-0833, 2021). A site's number counts its element's sites in the structure's order.", "Spin–orbit coupling is left out, which can move the gradients at and beside Te. In our tests it moved some heavy elements' by next to nothing, and Bi's in Bi₂Se₃ by over half."], "caution": "Some of these results are doubtful; see the notes after them.", "values": {"sites": {"Sr": {"Vzz_1e21_V_per_m2": 1.39, "asymmetry": 0.87, "isotope": "87Sr", "quadrupole_coupling_size_MHz": 10.3, "highest_NQR_line_MHz": 1.6}, "Y": {"Vzz_1e21_V_per_m2": 2.28, "asymmetry": 0.17}, "Mg": {"Vzz_1e21_V_per_m2": -0.04, "asymmetry": 0.0, "Vzz_axis": "along c", "isotope": "25Mg", "quadrupole_coupling_size_MHz": 0.201, "highest_NQR_line_MHz": 0.06}, "Te1": {"Vzz_1e21_V_per_m2": 0.96, "asymmetry": 0.0}, "Te2": {"Vzz_1e21_V_per_m2": -3.3, "asymmetry": 0.33}}}, "structure": {"cell": {"a": 8.844, "c": 22.606}, "sites": [["Sr", "9d", 0.5, 0, 0.5], ["Y", "9e", 0.5, 0, 0], ["Mg", "3a", 0, 0, 0], ["Te", "6c", 0, 0, 0.256], ["Te", "18h", 0.1653, 0.8347, 0.0753]], "relaxed_in": "r²SCAN+rVV10", "starting_structure": "a calculated one from the Alexandria database"}, "ground_state": {"method": "r²SCAN+rVV10", "program": "dft", "energy_above_hull_meV_per_atom": 50, "magnetic_order": "none"}, "notes_on_the_results": {"notes": ["At Sr, Y, Te1 and Te2, a coarser mesh of k-points may change the gradient by up to a quarter, or by 0.04 × 10²¹ V/m² where it is small.", "Where the asymmetry is near 1, Vzz's sign and axis say little.", "The remaining notes are on the crystal's structure and ground state.", "The ground state's Fermi level lies about 0.5 eV above a gap of about 1.2 eV, with 1 electron between them for every 15 atoms."]}, "run_times": {"this_property": ["r²SCAN+rVV10 single point with electric field gradients, 2 runs (15 atoms): 24 s (432 k-points) and 27 s (6×6×6 k-mesh) on 16 vCPUs."]}}